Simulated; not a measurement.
{"formula": "Ca4Pt", "space_group": "Pm-3m", "property": "optical response and colour of a metal", "method": {"name": "r²SCAN", "program": "dft", "known_error": "In our tests on 21 metals, its reflectance near 633 nm missed the measured one by 4 percentage points in the median, but by 19 to 28 in copper, TiN and AuAl₂, and in an earlier test by 38 in VN."}, "notes": ["The spectrum is that of independent particles, without local fields or spin–orbit coupling. The free electrons' damping isn't calculated, but taken as 0.1 eV. The transitions between bands are smeared by 0.1 eV, and their lifetimes, which would smooth peaks and dips, are left out.", "A reflectance is a flat surface's at normal incidence, and the colour is that of its mirror reflection in daylight. They and ε are means over polarisations. The film is free-standing and has that mean ε, and the sunlight is AM1.5G. The sphere is far smaller than the wavelength, and a value for a range is a mean over photon energy.", "The lowest plasmon is taken as the first energy at which ε₁ rises through zero with an ε₂ under 2, or under 5 if that zero is sharp. The strongest peak of energy loss can lie far higher."], "caution": "The crystal's structure or ground state is in some doubt; see the notes after the results.", "values": {"unscreened_plasma_energy_of_free_electrons_eV": 3.31, "lowest_plasmon_eV": 7.01, "interband_onset_eV": null, "reflectance_percent": {"450 nm": 50, "550 nm": 67, "633 nm": 70, "650 nm": 71}, "permittivity_at_633_nm": {"ε1": -8.4, "ε2": 6.1}, "interband_ε2": {"0.5 eV": 39, "0.75 eV": 50, "1 eV": 35, "1.25 eV": 24, "1.5 eV": 13, "2 eV": 5.7, "3 eV": 2.9, "5 eV": 3.2}, "plasmonic_quality_−ε1/ε2_at_633_nm": 1.4, "colour_CIELAB": {"L*": 84, "a*": 0, "b*": 16, "C*": 16}, "sunlight_absorbed_by_an_opaque_piece_percent": 34, "daylight_through_a_10_nm_film_percent": 58, "absorption_of_a_small_sphere_in_water_um2_per_um3": {"400 to 700 nm": 56, "700 to 1350 nm": 5.5}, "mean_interband_ε2_from_800_to_2500_nm": 33}, "structure": {"cell": {"a": 5.658}, "sites": [["Ca", "1a", 0, 0, 0], ["Ca", "3c", 0, 0.5, 0.5], ["Pt", "1b", 0.5, 0.5, 0.5]], "relaxed_in": "r²SCAN", "starting_structure": "a calculated one from the Alexandria database"}, "ground_state": {"method": "r²SCAN", "program": "dft", "energy_above_hull_meV_per_atom": 45, "magnetic_order": "none"}, "notes_on_the_results": {"notes": ["The mean ε₁ first rises through zero at 4.71 eV, but with an ε₂ of 2.5 that is too damped to count as a plasmon. With such a loss a zero counts only if its width is under a fifth of its energy, and this one's width is 1.92 eV. The lowest zero that is sharp, or has little loss, is the plasmon at 7.01 eV.", "Up to 8 eV, the mean ε₂ of the transitions between bands has local peaks of 51 at 0.7 eV, 4.5 at 3.8 eV and 3.2 at 5.0 eV. It is already over 1 at 0.3 eV, the lowest energy that is looked at, so no onset is given. A clear window, in which it stays under 1 just above the plasmon, is looked for only where the plasmon lies under 5 eV.", "Between 0.5 and 5 eV, a small sphere of it in water absorbs with its most prominent peak at 4.12 eV, where its cross-section for each volume is 101 μm² per μm³ and ε is −1.5 + 2.9i. The sphere's plasmon needs ε₁ near −3.5 and a small ε₂.", "The remaining notes are on the crystal's structure and ground state.", "Another structure of this formula, one from Alexandria in space group Cmce, lies 19 meV per atom below the crystal."]}, "run_times": {"this_property": ["r²SCAN single point with independent-particle optics (5 atoms, 500 k-points, 104 bands, k·p interpolation between the k-points): 32 s on 4 vCPUs (Intel Xeon)."]}}